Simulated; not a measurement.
{"formula": "Bi2Fe4O9", "space_group": "Pbam", "property": "the gap in a hybrid made for molecules, with unscreened exchange at long range", "method": {"name": "a long-range corrected hybrid, starting from the crystal as relaxed in r²SCAN+U (U = 2.5 eV on Fe)", "program": "dft", "settings": {"hybrid": "CAM-B3LYP"}, "run_in": "CAM-B3LYP", "as_run": ["The DFT code calculated the crystal as relaxed in r²SCAN+U, with no atom moved and in its magnetic order, in CAM-B3LYP, which has 19% exact exchange at short range and 65% at long range, with parameters fitted to molecules."], "in_general": "CAM-B3LYP (Yanai et al., 2004) and LC-ωPBE (Vydrov and Scuseria, 2006) lack a crystal's screening. Spin–orbit coupling and zero-point motion are left out. Allowing for those, in our tests CAM-B3LYP's gaps were 1 to 3 eV too wide in semiconductors and main-group oxides, and LC-ωPBE's 4 to 5, reaching 5 and 7 with partly filled d shells. CAM-B3LYP was within about 1 eV in alkali halides and alkaline-earth fluorides. The DFT code gives the levels and the moments. Our own scripts find the band edges, taking levels between the k-mesh's points from a like hybrid of shorter range.", "caveats": ["Spin–orbit coupling, which is left out, may narrow this gap. In our tests on 266 insulators with bismuth, pooled over methods from PBE and r²SCAN to hybrids and G₀W₀, it took 0.45 eV off the gap in the median, and up to 1.7."]}, "notes": ["The DFT code calculated the crystal as relaxed in r²SCAN+U, with no atom moved and in its magnetic order, in CAM-B3LYP, which has 19% exact exchange at short range and 65% at long range, with parameters fitted to molecules."], "structure": {"cell": {"a": 8.036, "b": 8.462, "c": 6.036}, "sites": [["Bi", "4g", 0.1796, 0.3245, 0], ["Fe", "4e", 0, 0, 0.2592], ["Fe", "4h", 0.1474, 0.6638, 0.5], ["O", "2d", 0, 0.5, 0.5], ["O", "4g", 0.1503, 0.0692, 0], ["O", "4h", 0.134, 0.0931, 0.5], ["O", "8i", 0.1304, 0.7938, 0.2415]], "relaxed_in": "r²SCAN+U (U = 2.5 eV on Fe)", "starting_structure": "a measured one from the Crystallography Open Database"}, "values": {"band_gap_by_CAM-B3LYP_in_eV": 6.67}, "notes_on_the_results": {"notes": ["Band gap (CAM-B3LYP): 6.67 eV, indirect. The least direct gap is 6.68 eV. That is in the zone of the magnetic cell, which is twice as large as the crystal's primitive cell and folds its bands. Spin–orbit coupling, which is left out, may narrow this gap. In our tests on 266 insulators with bismuth, pooled over methods from PBE and r²SCAN to hybrids and G₀W₀, it took 0.45 eV off the gap in the median, and up to 1.7. r²SCAN+U's own gap is 2.60 eV, and its least direct gap is 2.61 eV.", "Moments in CAM-B3LYP: Fe1 4.01 (3.95 before), Fe2 3.75 (3.69 before), O4 0.03 to 0.19 (0.02 to 0.18 before) μB, with a net moment of 0.00 μB per formula unit."]}, "run_times": {"this_calculation": ["CAM-B3LYP single point (60 atoms, 6 k-points, spin-polarised): 13 min on 32 vCPUs (Intel Xeon).", "The DFT code, double-range-separated hybrid single point with band energies (60 atoms, 6 k-points, bands at 4 k-points, spin-polarised): 17 min on 32 vCPUs (AMD EPYC).", "Together these used 16 vCPU-hours."]}}